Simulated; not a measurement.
{"formula": "Cs3NbTe2S2", "space_group": "Fmm2", "property": "spin–orbit splittings at the band edges", "method": {"name": "r²SCAN with spin–orbit coupling", "program": "dft", "known_error": "In our tests on 11 semiconductors with no atom heavier than tellurium, r²SCAN's split-off energies were typically 5% under the measured ones (in Carrier and Wei, arXiv:cond-mat/0403409), while its gaps are usually too narrow, and its spin splittings have had only one test against measurement (Sakano et al., arXiv:1205.3005)."}, "notes": ["The bands, and so the gap, were made self-consistent with spin–orbit coupling, with no atom moved.", "Coordinates of k are in the reciprocal axes of the conventional cell.", "The remaining notes are on the crystal's structure and ground state.", "The gap in r²SCAN+rVV10 is typically 20 to 30% too narrow, by our tests.", "With spin–orbit coupling a gap in r²SCAN+rVV10 is usually too narrow, so it needn't be nearer the real one than the gap without."], "structure": {"cell": {"a": 11.641, "b": 12.878, "c": 9.029}, "sites": [["Cs", "4a", 0, 0, 0], ["Cs", "8b", 0.25, 0.25, 0.1105], ["Nb", "4a", 0, 0, 0.5251], ["Te", "8c", 0, 0.1716, 0.3611], ["S", "8d", 0.1567, 0, 0.6705]], "relaxed_in": "r²SCAN+rVV10", "starting_structure": "a calculated one, made by putting other elements into a structure from the Materials Project or the Crystallography Open Database and relaxing it with the learned potential PET-OMat"}, "values": {"r²SCAN_gap_without_the_coupling_eV": 2.0, "r²SCAN_gap_with_the_coupling_eV": 1.88, "valence_top_at": "near k = (0.17, 1, 0)", "conduction_bottom_at": "zone-boundary point k = (0, 0, 1)", "valence_spin_splitting_meV": 16, "valence_spin_splitting_coefficient_α_eV_Å": 0.09, "conduction_spin_splitting_meV": 0, "conduction_spin_splitting_coefficient_α_eV_Å": 0.1}, "ground_state": {"method": "r²SCAN+rVV10", "program": "dft", "energy_above_hull_meV_per_atom": 47, "magnetic_order": "none"}, "notes_on_the_results": {"notes": ["Without the coupling, the valence edge at the zone-boundary point k = (0, 1, 0) has three levels within 253 meV. With it, the second pair of levels there lies 307 meV lower than the first, and the third 438 meV lower. The closest fit to one threefold level has a split-off energy of 219 meV. That doesn't count as a value, since the fit misses one of the levels by 67 meV.", "Without the coupling, the conduction edge isn't a threefold level that lies clear of the other bands, so it gets no split-off energy.", "Spins at the valence edge: the band's two branches lie 16 meV apart. The edge lies 0.090 Å⁻¹ from the zone-boundary point k = (0, 1, 0), where time reversal makes them meet, and 5.1 meV higher than the band there. Near that point they part by 2αk, with a linear coefficient α of 0.09 eV Å along [1 0 0] and next to nothing across it. The spins keep mostly to one axis, along [0 1 0]. Their component along it makes up 98% of their squared length, with each direction of k weighted by its splitting squared. But the spin–orbit field that splits the branches keeps less to one axis than the spins do, since they follow it more fully along some axes than along others. The field's share, which is the largest α² over the sum of α² along α's three principal axes, is 92%, and counts as the overall share. Rashba's pattern makes up 36% of the spins' squared length, with the same weights.", "Spins at the conduction edge: the band's two branches lie within 1 meV of each other. Near the zone-boundary point k = (0, 0, 1) they part by 2αk, with a linear coefficient α of 0.10 eV Å along [0 1 0] and next to nothing across it. The spins keep mostly to one axis, along [1 0 0]. Their component along it makes up 99% of their squared length, with each direction of k weighted by its splitting squared. Rashba's pattern makes up 38% of the spins' squared length, with the same weights."]}, "run_times": {"this_property": ["r²SCAN single point, 2 runs (8 atoms): 11 s (3×3×3 k-mesh) and 18 s (5×5×5 k-mesh) on 4 vCPUs (Intel Xeon).", "r²SCAN single point with band energies, 2 runs (8 atoms, 3×3×3 k-mesh): 16 s (bands at 8 k-points) and 25 s (bands at 52 k-points) on 4 vCPUs (Intel Xeon).", "r²SCAN+SOC single point with band energies (8 atoms, 3×3×3 k-mesh, with a search for the band edges over many further k-points): 40 s on 16 vCPUs (AMD EPYC).", "Together these used 15 vCPU-minutes."]}}